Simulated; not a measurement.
{"formula": "Sr2CoPtN", "space_group": "P4/mmm", "property": "plasma frequency and Fermi velocity", "method": {"name": "r²SCAN", "program": "The DFT code and BoltzTraP2 26.3.1", "known_error": "In our tests on 28 metals, its plasma frequencies missed the measured ones by 13% in the median and were mostly too high, most of all in the magnets Fe and FeSn, at 1.7 and 2.6 times the measured."}, "notes": ["BoltzTraP2 interpolated the bands from 16979 irreducible k-points. The sums over the Fermi surface are at 300 K, without spin–orbit coupling. The plasma frequency is Drude's, unscreened. All electrons are taken to have one mean free path λ, which isn't calculated. Correlations that make electrons heavier are left out.", "These are the figures of the magnetic order that is given, and can change much with that order.", "The remaining notes are on the crystal's structure and ground state.", "r²SCAN can give a metal moments that are too large, or that the real one lacks, and can choose the wrong order."], "caution": "Some of these results are doubtful; see the notes after them.", "values": {"plasma_frequency_eV": 0.62, "rms_fermi_velocity_1e5_m_per_s": 3.69, "resistivity_times_mean_free_path_1e-16_ohm_m2": 611, "lowest_plasma_frequency_eV": 0.29, "highest_plasma_frequency_eV": 1.0, "resistivity_times_mean_free_path_along_best_axis_1e-16_ohm_m2": 264, "resistivity_times_mean_free_path_along_worst_axis_1e-16_ohm_m2": null}, "structure": {"cell": {"a": 5.331, "c": 3.557}, "sites": [["Sr", "2e", 0, 0.5, 0.5], ["Co", "1a", 0, 0, 0], ["Pt", "1c", 0.5, 0.5, 0], ["N", "1b", 0, 0, 0.5]], "relaxed_in": "r²SCAN", "starting_structure": "a calculated one from the Alexandria database"}, "ground_state": {"method": "r²SCAN", "program": "dft", "energy_above_hull_meV_per_atom": 52, "magnetic_order": "antiferromagnetic"}, "notes_on_the_results": {"notes": ["The plasma frequency is 0.29 eV in the ab plane and 1.00 along c, with a root mean square of 0.62. On their own k-mesh, these sums have 0.022 states per eV and atom at the Fermi level.", "The resistivity times λ is 1800 × 10⁻¹⁶ Ω m² in the ab plane and 264 along c, with a harmonic mean of 611. A product of over 999 isn't given as a value, since it is only rough, and the k-mesh's noise can make it far too low.", "In this method it has few carriers, whose number rests on a slight overlap of the bands, so these figures are only rough.", "The remaining notes are on the crystal's structure and ground state.", "The ground state's bands, in r²SCAN, touch or overlap only slightly, and that functional can close a real gap.", "Spin–orbit coupling takes the ground state's density of states at the Fermi level from 0.03 to 0.08 per eV per atom."]}, "run_times": {"this_property": ["r²SCAN single point with band energies, 50 runs (10 atoms, 504 k-points, spin-polarised): from 19 s (bands at 72 k-points) to 51 s (bands at 738 k-points) on 16 vCPUs (AMD EPYC), summing to 31 min.", "BoltzTraP2, band interpolation and Boltzmann transport, 5 runs (10 atoms, 8 bands): from 3 s (72 irreducible k-points) to 46 s (2,908 irreducible k-points) on 4 vCPUs (Intel Xeon), summing to 64 s.", "BoltzTraP2, band interpolation and Boltzmann transport, 2 runs (10 atoms, 8 bands): 4.5 min (8,410 irreducible k-points) and 19 min (16,979 irreducible k-points) on 32 vCPUs.", "Together these used 21 vCPU-hours."]}}